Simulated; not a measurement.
{"formula": "Pt3Bi4", "space_group": "C2/m", "property": "Bader charges", "method": {"name": "r²SCAN, with Bader's analysis of the density", "program": "our DFT code", "known_error": "In our tests on over 100 crystals, our DFT code's and VASP's mean charges of an element differed by 0.01 e in the median, and by about 0.3 e at most, in perchlorates, where our DFT code's match a calculation with all the electrons."}, "notes": ["Sites are numbered by element in the order of the structure's list, and are given only where an element's atoms differ by 0.05 e or more.", "A Bader charge is not an oxidation state: in a salt it's usually smaller, and in an alloy it also counts how the atoms share the space.", "Our own script averages the atoms' charges, and gives any maximum of the density on a bond between two like atoms of a non-metal or metalloid to those atoms.", "Electrons between the atoms, as in an electride, count as an atom's unless the density has a maximum there.", "The values leave out spin–orbit coupling."], "caution": "The crystal's structure or ground state is in some doubt; see the notes after the results.", "structure": {"cell": {"a": 13.684, "b": 4.249, "c": 7.231, "beta": 123.73}, "sites": [["Pt", "2a", 0, 0, 0], ["Pt", "4i", 0.2552, 0, 0.2398], ["Bi", "4i", 0.1206, 0, 0.7756], ["Bi", "4i", 0.3693, 0, 0.7058]], "relaxed_in": "r²SCAN", "starting_structure": "a calculated one from the Alexandria database"}, "values": {"mean_charges_e": {"Pt": -0.78, "Bi": 0.58}, "charges_of_unlike_sites_e": {"Pt1": -0.7, "Pt2": -0.82}, "mean_basin_volumes_Å3": {"Pt": 23.4, "Bi": 26.2}}, "ground_state": {"method": "r²SCAN", "program": "our DFT code", "energy_above_hull_meV_per_atom": 21, "magnetic_order": "none"}, "notes_on_the_results": {"notes": ["The remaining notes are on the crystal's structure and ground state.", "The crystal's relaxation moved far from the starting structure."]}, "run_times": {"this_property": ["Our DFT code, r²SCAN single point with Bader charges (7 atoms, 560 k-points): 11 s on 16 vCPUs (AMD EPYC)."]}}